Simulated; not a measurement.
{"formula": "RhBi", "space_group": "Pnma", "property": "relaxed structure and formation energy", "method": {"name": "r²SCAN", "program": "dft", "known_error": "On compounds other than oxides and halides in our tests, it missed measured formation enthalpies by 0.06 eV per atom and volumes by 1.6% on average. Its competing phases and elements may have used any of our builds. Put on one zero, their energies agreed within 0.13 meV per atom in nine of ten, but about one magnetic run in fifty ended in another state."}, "notes": ["DFT took every step of the relaxation. No distortion of lower symmetry was looked for, except any that an order of spins or orbitals brings, so the crystal may be unstable against one.", "The values with spin–orbit coupling rest on a further run, with no atom moved. All the others leave it out. In our tests on four compounds of Pb, formation energies lay 0.12 eV per atom below measured enthalpies on average without the coupling, and 0.03 below with it.", "The hull is built from a list of measured and predicted phases of these elements, in the same method. Most of those were relaxed by a learned potential and then loosely by DFT, which in a few left the potential's cell as it was.", "In our tests the cohesive energies of 22 transition metals missed by 0.4 eV per atom on average, and a compound carries its elements' errors in proportion.", "Without spin–orbit coupling, which lowers free atoms of Tl, Pb, Bi and Po, the cohesive energy is too high.", "The states at the Fermi level are averaged over about 0.1 eV.", "The formation energy is relative to fcc Rh and rhombohedral Bi."], "caution": "Some of these results are doubtful; see the notes after them.", "values": {"formation_energy_eV_per_atom": -0.175, "energy_above_hull_meV_per_atom": 16, "cohesive_energy_eV_per_atom": 4.04, "band_gap_eV": 0.0, "states_at_fermi_level_per_eV_per_atom": 0.45, "unenhanced_sommerfeld_coefficient_mJ_per_K2_per_mol_of_atoms": 1.07, "density_g_per_cm3": 12.61, "volume_Å3_per_atom": 20.54, "magnetic_order": "none", "formation_energy_with_spin_orbit_eV_per_atom": -0.096, "band_gap_with_spin_orbit_eV": 0.0, "states_at_fermi_level_with_spin_orbit_per_eV_per_atom": 0.47, "dimensions_of_bonding": 3, "is_polar": false, "nearest_neighbours_Å": {"Rh–Bi": 2.68}, "neighbours": {"Rh": "6 Bi at 2.68 to 2.89 Å and 4 Rh (2 at 3.19 and 2 at 3.26 Å)", "Bi": "6 Rh at 2.68 to 2.89 Å"}, "shortest_distances_of_other_pairs_Å": {"Bi–Bi": 3.44}, "lowest_mixture_of_other_formulas": [{"formula": "RhBi2", "space_group": "P2_1/c", "share_of_atoms": 0.75, "formation_energy_eV_per_atom": -0.22, "structure_is_from": "the Materials Project"}, {"formula": "Rh", "share_of_atoms": 0.25}], "energy_above_that_mixture_meV_per_atom": -10, "lower_form_from_a_second_start": {"space_group": "Pnma", "cell": {"a": 5.696, "b": 4.133, "c": 7.136}, "sites": [["Rh", "4c", 0.0027, 0.25, 0.2404], ["Bi", "4c", 0.2391, 0.25, 0.5838]]}}, "measured": ["Measured on BiRh (B8_1, P63/mmc): band gap 0 eV (a metal, no gap).", "Measured on RhBi (P63/mmc): density 12.65 g/cm³ (pycnometric).", "Measured on RhBi (P63/mmc): density 12.5 g/cm³ (powder, 293 K, annealed at 250 C, immersion in CCl4).", "Measured on BiRh (P63/mmc): volume 20.55 Å³/atom (diffraction)."], "structure": {"cell": {"a": 6.216, "b": 4.014, "c": 6.586}, "sites": [["Rh", "4c", 0.0057, 0.25, 0.1951], ["Bi", "4c", 0.2014, 0.25, 0.5936]], "relaxed_in": "r²SCAN", "before_relaxation": {"source": "a calculated one from the Alexandria database", "space_group": "Pnma", "cell": {"a": 6.274, "b": 4.066, "c": 6.578}, "sites": [["Rh", "4c", 0.0069, 0.25, 0.1918], ["Bi", "4c", 0.1986, 0.25, 0.5961]]}}, "notes_on_the_results": {"notes": ["Started from a learned potential's guess instead, DFT relaxes the crystal into another form, with space group Pnma and 21.00 Å³ per atom, which is 16 meV per atom lower.", "Neighbours in that form: Rh has 6 Bi at 2.76 to 2.80 Å and 2 Rh at 2.85 Å. Bi has 6 Rh at 2.76 to 2.80 Å. The shortest Bi–Bi distance is 3.62 Å.", "The other values and the later notes are of the crystal, and not of that form.", "The crystal lies 16 meV per atom above another structure of this formula, a measured one (COD 9008914) in space group P6_3/mmc. That structure has a formation energy of −0.192 eV per atom and 21.0 Å³ per atom, and is listed with 4 atoms in its primitive cell. On its own mesh of k-points, that structure's gap is zero in r²SCAN.", "No lower state came from starting with parallel or opposed spins."]}, "run_times": {"relaxation_and_ground_state": ["The learned potential PET-MAD, first guess at the structure, which DFT may not use (8 atoms): 13 s on 4 vCPUs (AMD EPYC).", "r²SCAN single point, 19 runs (8 atoms): from 9 s (200 k-points, light settings) to 27 s (200 k-points, spin-polarised, light settings) on 4 vCPUs (AMD EPYC), summing to 5.3 min.", "r²SCAN single point, 4 runs (16 atoms, spin-polarised, light settings): from 11 s (96 k-points) to 22 s (5×5×5 k-mesh) on 16 vCPUs (AMD EPYC), summing to 59 s.", "r²SCAN relaxation, 4 runs (8 atoms): from 8 s (224 k-points, 4 steps) to 22 s (540 k-points, 7 steps) on 16 vCPUs (AMD EPYC), summing to 52 s.", "r²SCAN relaxation (8 atoms, 90 k-points, 4 steps): 11 s on 4 vCPUs (AMD EPYC).", "r²SCAN single point with band energies (8 atoms, 280 k-points, bands at 244 k-points): 9 s on 16 vCPUs (AMD EPYC).", "r²SCAN single point with density of states (8 atoms, 128 k-points, 1,024-point k-mesh for the density of states): 11 s on 16 vCPUs (AMD EPYC).", "r²SCAN+SOC single point with density of states (8 atoms, 128 k-points, 1,024-point k-mesh for the density of states): 27 s on 16 vCPUs (AMD EPYC).", "Together these used 65 vCPU-minutes."]}}